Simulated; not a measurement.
{"material": "amorphous Al₀.₇Ga₀.₃O₁.₅ on GaN", "family": "amorphous insulators on GaN and silicon carbide", "design": {"channel": "GaN", "host": "Al", "guest": "Ga", "share": 0.3, "nitrogen": 0}, "what": "one cell of amorphous Al₀.₇Ga₀.₃O₁.₅", "formula": "Al35Ga15O75", "method": "Quenched from the melt with the learned potential PET-MAD, which also gave the vibrations, and relaxed with its cell in r²SCAN (our DFT code). The gap with vibrations is from one snapshot, so its difference from the gap at rest is noisy. A gap is at Γ. It passes over one filled level for every 20 anions, and up to as many empty ones that are spread over fewer than ten atoms. Our DFT code is version 0.2.0, and VASP is version 6.6.1, in our patched build r10. PET-MAD gives forces in two ways, as the gradient of its energy and by a quicker direct prediction, which needn't agree with it. This cell was quenched with the gradient, and the glasses in the method's own check against measurements with the direct forces. The optical permittivity is from r²SCAN in VASP.", "check_against_measurements": {"summary": "Barriers for holes were compared with 18 photoemission values from three groups, mostly of simple oxides on GaN. A change of insulator within one group's values was 0.63 eV off, against 1.03 eV for predicting no change, but among the metal oxides alone it was hardly better than predicting no change. Barriers for electrons failed the same check (1.6 eV off, no better than no change), and oxynitrides, the interface's own dipole and the other properties are unchecked.", "properties": {"barrier for holes": {"bar": "missed, with an error in a change of 0.63 eV, where 0.5 was allowed and predicting no change gives 1.03", "least_change_taken_as_resolved": "0.65 eV"}}, "failed": {"barrier for electrons": "an error in a change of 1.63 eV, against a bar of 0.50 and 1.60 for predicting no change"}}, "known_limit": "Against 12 measured cases on GaN and SiC, ten of this method's conduction edges were within about 0.8 eV, as often high as low. MgO's was about 3 eV too low, and that of an oxide of Al and Ti 1.5 eV too high. So a change in the barrier for electrons between insulators was no better than predicting none.", "caveats": ["By our own rule, a cell is partly crystallised if its cations' strongest Bragg peak is over half a perfect crystal's. Glassy ones have 0.15 to 0.4 of it, and some lie between.", "The hybrid's gaps of these glasses can miss those of real films by about 2 eV either way. Silica's is 9.9 eV against a measured 8.9 (Afanas'ev and Stesmans, 2000), and MgO's barriers on GaN are 2.3 eV for holes and 0.1 for electrons, against a measured 1.2 and 2.8 (Supardan and colleagues, 2019)."], "quench_ps": 13.8, "partly_crystallised": false, "density_g_cm3": 3.467, "optical_permittivity_zz": 2.799, "gap_ev": {"r2scan": 3.338, "hse06": 4.455, "dielectric_dependent_pbe0": 6.279, "dielectric_dependent_pbe0_with_vibrations": 6.145}, "cations": {"Al": {"anions_around": 4.314, "median_bond_angstrom": 1.791}, "Ga": {"anions_around": 4.333, "median_bond_angstrom": 1.885}}, "largest_force_left_ev_angstrom": 0.046, "structure_from_learned_potential": {"lattice_angstrom": [[11.545, 0.0, 0.0], [0.0, 11.545, 0.0], [0.0, 0.0, 11.545]], "sites_fractional": [["O", 0.9991, 0.2475, 0.81], ["O", 0.0508, 0.6104, 0.2299], ["Ga", 0.5797, 0.5392, 0.3232], ["O", 0.7592, 0.25, 0.1801], ["Al", 0.1325, 0.3001, 0.223], ["O", 0.5231, 0.4603, 0.1847], ["O", 0.3103, 0.8446, 0.7435], ["Al", 0.7104, 0.6821, 0.529], ["Al", 0.9678, 0.8657, 0.9434], ["O", 0.6117, 0.7583, 0.0309], ["O", 0.6691, 0.0589, 0.6547], ["O", 0.7218, 0.4168, 0.7995], ["Ga", 0.7796, 0.1024, 0.1111], ["Al", 0.4219, 0.7621, 0.6752], ["O", 0.161, 0.194, 0.9875], ["Al", 0.959, 0.2815, 0.6652], ["O", 0.2005, 0.1168, 0.5283], ["Ga", 0.3049, 0.4447, 0.3832], ["O", 0.8866, 0.0064, 0.1674], ["Al", 0.4065, 0.9785, 0.7485], ["O", 0.7579, 0.8358, 0.5276], ["O", 0.5644, 0.9242, 0.2295], ["O", 0.7635, 0.7521, 0.1716], ["Al", 0.6626, 0.3344, 0.6728], ["O", 0.7307, 0.6372, 0.6663], ["O", 0.0226, 0.9272, 0.5075], ["Al", 0.2949, 0.19, 0.6187], ["O", 0.1333, 0.9196, 0.2761], ["O", 0.41, 0.3219, 0.3904], ["O", 0.8485, 0.3722, 0.9703], ["O", 0.1624, 0.3508, 0.36], ["Al", 0.6077, 0.3596, 0.889], ["Al", 0.6101, 0.8909, 0.5464], ["O", 0.3407, 0.3395, 0.595], ["O", 0.9166, 0.1894, 0.0462], ["O", 0.5735, 0.455, 0.6298], ["Al", 0.1825, 0.8926, 0.8205], ["Al", 0.2942, 0.2513, 0.0301], ["O", 0.0109, 0.8258, 0.091], ["O", 0.2514, 0.5177, 0.7764], ["Al", 0.8797, 0.2351, 0.9014], ["O", 0.6593, 0.3954, 0.3345], ["Ga", 0.1272, 0.1388, 0.8345], ["Ga", 0.804, 0.1282, 0.5798], ["O", 0.2287, 0.2369, 0.7517], ["O", 0.3514, 0.6921, 0.5605], ["Al", 0.4655, 0.9563, 0.3379], ["O", 0.1662, 0.7229, 0.3975], ["Ga", 0.0455, 0.0987, 0.075], ["O", 0.4033, 0.1407, 0.0206], ["Al", 0.3409, 0.9992, 0.9976], ["O", 0.7247, 0.5952, 0.4044], ["Al", 0.2134, 0.0456, 0.2577], ["Al", 0.9621, 0.536, 0.1413], ["O", 0.0749, 0.3706, 0.6195], ["O", 0.7959, 0.1288, 0.8437], ["O", 0.2924, 0.0206, 0.8567], ["O", 0.3366, 0.3933, 0.9999], ["O", 0.6539, 0.0765, 0.0201], ["O", 0.9513, 0.5339, 0.7954], ["O", 0.4145, 0.1017, 0.6526], ["Al", 0.3974, 0.2202, 0.2815], ["Al", 0.839, 0.5104, 0.8943], ["O", 0.8395, 0.4628, 0.2006], ["O", 0.966, 0.1416, 0.6027], ["O", 0.7179, 0.6054, 0.9043], ["Al", 0.0824, 0.0449, 0.5872], ["Ga", 0.3656, 0.5048, 0.8797], ["O", 0.1174, 0.0092, 0.7319], ["O", 0.5769, 0.2575, 0.5517], ["O", 0.3668, 0.6112, 0.0049], ["Ga", 0.8048, 0.4633, 0.3583], ["Ga", 0.0707, 0.4257, 0.4682], ["O", 0.2852, 0.2734, 0.1842], ["Al", 0.3211, 0.7515, 0.0274], ["Al", 0.8772, 0.331, 0.1185], ["Al", 0.6534, 0.0923, 0.8196], ["O", 0.5962, 0.3107, 0.0305], ["O", 0.5502, 0.0084, 0.4598], ["O", 0.2372, 0.9976, 0.1113], ["O", 0.4513, 0.532, 0.4304], ["Ga", 0.5446, 0.8269, 0.9075], ["O", 0.8068, 0.0503, 0.4474], ["O", 0.9205, 0.417, 0.4467], ["Al", 0.7661, 0.7085, 0.0099], ["Al", 0.6244, 0.3345, 0.1941], ["O", 0.0865, 0.685, 0.618], ["Al", 0.4472, 0.7084, 0.4244], ["Ga", 0.3858, 0.4969, 0.1199], ["O", 0.8243, 0.834, 0.9473], ["O", 0.5688, 0.7422, 0.5111], ["O", 0.8047, 0.2822, 0.6318], ["Ga", 0.0187, 0.6622, 0.7528], ["O", 0.2064, 0.8309, 0.967], ["O", 0.5928, 0.2372, 0.7948], ["O", 0.5385, 0.9817, 0.8453], ["O", 0.4189, 0.8666, 0.0073], ["O", 0.4973, 0.893, 0.6493], ["O", 0.5157, 0.4765, 0.8552], ["O", 0.2048, 0.5165, 0.4894], ["O", 0.5087, 0.7097, 0.7937], ["Al", 0.6092, 0.7885, 0.1849], ["Al", 0.5457, 0.1126, 0.5729], ["Al", 0.1544, 0.8628, 0.1206], ["O", 0.533, 0.6862, 0.2779], ["Al", 0.868, 0.9161, 0.4584], ["O", 0.53, 0.2093, 0.2115], ["O", 0.3857, 0.8383, 0.3799], ["O", 0.2878, 0.5313, 0.2449], ["O", 0.1003, 0.1483, 0.2223], ["O", 0.0405, 0.0058, 0.9454], ["O", 0.3553, 0.0749, 0.3098], ["O", 0.0448, 0.8019, 0.8246], ["Al", 0.1883, 0.6499, 0.2607], ["Al", 0.4815, 0.3837, 0.5285], ["O", 0.9245, 0.828, 0.345], ["O", 0.2492, 0.7483, 0.1623], ["Al", 0.072, 0.8419, 0.3891], ["Ga", 0.2173, 0.3908, 0.6941], ["Al", 0.5457, 0.1689, 0.0636], ["Al", 0.2049, 0.6621, 0.5352], ["Ga", 0.6276, 0.5756, 0.7674], ["Ga", 0.8852, 0.8496, 0.1904], ["O", 0.8952, 0.6002, 0.0217], ["O", 0.029, 0.3789, 0.1425]]}, "structure_after_r2scan": {"lattice_angstrom": [[11.4, -0.156, 0.005], [-0.156, 11.452, -0.002], [0.005, -0.002, 11.705]], "sites_fractional": [["O", 0.9947, 0.2449, 0.8147], ["O", 0.0543, 0.622, 0.2226], ["Ga", 0.582, 0.5403, 0.3235], ["O", 0.7609, 0.2519, 0.1882], ["Al", 0.1311, 0.2983, 0.2236], ["O", 0.528, 0.4629, 0.1816], ["O", 0.3086, 0.8418, 0.7428], ["Al", 0.7143, 0.6874, 0.5319], ["Al", 0.9614, 0.8652, 0.9385], ["O", 0.6066, 0.7543, 0.033], ["O", 0.6697, 0.0607, 0.641], ["O", 0.7261, 0.4134, 0.8], ["Ga", 0.7786, 0.1004, 0.1273], ["Al", 0.4218, 0.7606, 0.6777], ["O", 0.1594, 0.1923, 0.9893], ["Al", 0.9577, 0.2783, 0.6726], ["O", 0.202, 0.1205, 0.5331], ["Ga", 0.3039, 0.443, 0.3833], ["O", 0.8949, 0.0059, 0.1686], ["Al", 0.4068, 0.9779, 0.7478], ["O", 0.7614, 0.8448, 0.5302], ["O", 0.5629, 0.9212, 0.2336], ["O", 0.7624, 0.7517, 0.1689], ["Al", 0.6643, 0.3385, 0.6708], ["O", 0.7361, 0.6452, 0.6689], ["O", 0.0257, 0.9284, 0.5031], ["Al", 0.2958, 0.1927, 0.6254], ["O", 0.1321, 0.9113, 0.2706], ["O", 0.4072, 0.3201, 0.3933], ["O", 0.8487, 0.3734, 0.9752], ["O", 0.1599, 0.3464, 0.3605], ["Al", 0.6071, 0.3553, 0.8862], ["Al", 0.612, 0.8966, 0.548], ["O", 0.3431, 0.3432, 0.6001], ["O", 0.9129, 0.1897, 0.0498], ["O", 0.5783, 0.4604, 0.6292], ["Al", 0.1813, 0.8901, 0.8186], ["Al", 0.2943, 0.25, 0.0335], ["O", 0.0066, 0.8256, 0.0837], ["O", 0.2527, 0.5192, 0.7803], ["Al", 0.8751, 0.2348, 0.908], ["O", 0.6594, 0.3976, 0.3347], ["Ga", 0.1227, 0.1364, 0.8388], ["Ga", 0.8051, 0.1357, 0.5615], ["O", 0.2273, 0.2377, 0.7555], ["O", 0.353, 0.6888, 0.5628], ["Al", 0.4621, 0.9533, 0.3382], ["O", 0.1659, 0.7198, 0.3987], ["Ga", 0.0377, 0.0936, 0.0762], ["O", 0.4035, 0.1412, 0.0206], ["Al", 0.339, 0.9996, 0.9944], ["O", 0.7297, 0.5996, 0.4088], ["Al", 0.2105, 0.0417, 0.2505], ["Al", 0.9628, 0.5422, 0.1393], ["O", 0.0742, 0.3686, 0.6221], ["O", 0.7854, 0.1293, 0.852], ["O", 0.2933, 0.0194, 0.8548], ["O", 0.3373, 0.3934, 0.0031], ["O", 0.6504, 0.0613, 0.0487], ["O", 0.9521, 0.5295, 0.7978], ["O", 0.4149, 0.1025, 0.6532], ["Al", 0.3957, 0.2202, 0.2833], ["Al", 0.8376, 0.5089, 0.8961], ["O", 0.8394, 0.4679, 0.2008], ["O", 0.964, 0.139, 0.606], ["O", 0.715, 0.6019, 0.9053], ["Al", 0.083, 0.0447, 0.5896], ["Ga", 0.3665, 0.5038, 0.8834], ["O", 0.1154, 0.0071, 0.7322], ["O", 0.5773, 0.2621, 0.5483], ["O", 0.3704, 0.6113, 0.006], ["Ga", 0.8072, 0.4687, 0.3579], ["Ga", 0.0705, 0.4176, 0.471], ["O", 0.2854, 0.2734, 0.1857], ["Al", 0.3247, 0.752, 0.0239], ["Al", 0.8781, 0.3327, 0.1212], ["Al", 0.6514, 0.0953, 0.7977], ["O", 0.6013, 0.3055, 0.0272], ["O", 0.5471, 0.0092, 0.4578], ["O", 0.2337, 0.9957, 0.1063], ["O", 0.4536, 0.5314, 0.4323], ["Ga", 0.5523, 0.8312, 0.9089], ["O", 0.8139, 0.0567, 0.432], ["O", 0.9196, 0.4142, 0.444], ["Al", 0.762, 0.7065, 0.0101], ["Al", 0.6266, 0.3375, 0.1939], ["O", 0.0865, 0.6843, 0.6186], ["Al", 0.4497, 0.7064, 0.4276], ["Ga", 0.3878, 0.4981, 0.1212], ["O", 0.8155, 0.8326, 0.9404], ["O", 0.5721, 0.7452, 0.5122], ["O", 0.8052, 0.2834, 0.6288], ["Ga", 0.0153, 0.6605, 0.7502], ["O", 0.2067, 0.8267, 0.964], ["O", 0.5892, 0.2379, 0.7844], ["O", 0.5434, 0.9845, 0.8407], ["O", 0.422, 0.8715, 0.0022], ["O", 0.4971, 0.8939, 0.6488], ["O", 0.5156, 0.4715, 0.8522], ["O", 0.2048, 0.5139, 0.4895], ["O", 0.5113, 0.7118, 0.7945], ["Al", 0.6076, 0.7882, 0.1848], ["Al", 0.5417, 0.1161, 0.566], ["Al", 0.1533, 0.856, 0.1153], ["O", 0.5341, 0.6859, 0.2814], ["Al", 0.8711, 0.9213, 0.4537], ["O", 0.5276, 0.2133, 0.2116], ["O", 0.3829, 0.8324, 0.3824], ["O", 0.2904, 0.5319, 0.2472], ["O", 0.0987, 0.1449, 0.2204], ["O", 0.0348, 0.0072, 0.942], ["O", 0.3525, 0.0713, 0.3069], ["O", 0.0407, 0.8005, 0.8235], ["Al", 0.1948, 0.6535, 0.2611], ["Al", 0.4822, 0.3886, 0.5287], ["O", 0.9223, 0.826, 0.3452], ["O", 0.2553, 0.7495, 0.1588], ["Al", 0.0724, 0.8385, 0.388], ["Ga", 0.2181, 0.3921, 0.6973], ["Al", 0.5479, 0.1642, 0.0686], ["Al", 0.2042, 0.6603, 0.5347], ["Ga", 0.6289, 0.5785, 0.7668], ["Ga", 0.8892, 0.8472, 0.1916], ["O", 0.8942, 0.6031, 0.0205], ["O", 0.0304, 0.3822, 0.146]]}, "run_times": ["r²SCAN and HSE06 on the channel's crystal in our DFT code (4 atoms): 11 s on 16 vCPUs (Intel Xeon).", "melt and quench of the insulator on the channel with PET-MAD, 10 runs (302 atoms): 811 to 1,834 s each on 16 vCPUs (AMD EPYC, Intel Xeon).", "r²SCAN relaxation of the stack in our DFT code, 10 runs (392 atoms): 321 to 661 s each on 16 vCPUs (AMD EPYC, Intel Xeon).", "melt, quench and vibrations of the glass with PET-MAD, on its energy's gradient, 6 runs (125 atoms): 5,572 to 5,765 s each on 4 vCPUs (AMD EPYC).", "r²SCAN relaxation of the glass in our DFT code, 6 runs (125 atoms): 160 to 303 s each on 16 vCPUs (AMD EPYC, Intel Xeon).", "levels of the glass in our DFT code, once with HSE06 and twice with dielectric-dependent PBE0, 6 runs (125 atoms): 225 to 389 s each on 16 vCPUs (AMD EPYC, Intel Xeon)."]}